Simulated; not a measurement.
{"formula": "HgTiO3", "space_group": "R-3c", "property": "elastic stiffness", "method": {"name": "r²SCAN, from the stresses under strains of about 1% with the atoms relaxed, at 0 K", "program": "dft", "known_error": "In our tests of r²SCAN on semiconductors and insulators without moments, the bulk modulus was typically 6% from the measured one (167 crystals), and the shear modulus 4%, mostly too high (57)."}, "notes": ["The constants are the independent ones, in Voigt's notation, with x along a and y in the plane of a and b.", "The first three moduli are a polycrystal's, as Hill's means of Reuss's and Voigt's bounds, and they give the sound speeds and the Debye temperature. The hydrostatic bulk modulus is a single crystal's, in the limit of zero pressure. The minimum conductivity is Cahill's estimate of what vibrations alone would carry in the same solid fully disordered, at high temperature, and isn't the crystal's.", "An elastically stable crystal can still have unstable vibrations.", "The values leave out spin–orbit coupling.", "The remaining notes are on the crystal's structure and ground state.", "The measured crystal that matches it was made under high pressure, and may be only metastable at normal pressure.", "A real form can lie above another if it is made at high pressure or temperature. DFT can also misrank two forms, as r²SCAN puts rutile above anatase, and hcp Co above bcc.", "The gap in r²SCAN is typically 20 to 30% too narrow, by our tests."], "values": {"bulk_modulus_GPa": 205, "shear_modulus_GPa": 87.4, "young_modulus_GPa": 230, "poisson_ratio": 0.31, "elastically_stable": true, "elastic_constants_GPa": {"C11": 352, "C12": 166, "C13": 139, "C33": 279, "C44": 84.2, "C14": -10.6}, "density_g_per_cm3": 8.62, "hydrostatic_bulk_modulus_GPa": 203, "bulk_modulus_bounds_GPa": [203, 208], "shear_modulus_bounds_GPa": [86.6, 88.2], "universal_anisotropy_index": 0.11, "bulk_over_shear_modulus": 2.35, "young_moduli_along_x_y_z_GPa": [247, 247, 204], "linear_compressibilities_along_x_y_z_per_TPa": [1.33, 1.33, 2.27], "longitudinal_sound_speed_km_per_s": 6.11, "transverse_sound_speed_km_per_s": 3.18, "mean_sound_speed_km_per_s": 3.56, "debye_temperature_K": 471, "minimum_lattice_thermal_conductivity_W_per_m_K": 1.4}, "structure": {"cell": {"a": 5.385, "c": 13.64}, "sites": [["Hg", "6a", 0, 0, 0.25], ["Ti", "6b", 0, 0, 0], ["O", "18e", 0.4166, 0, 0.25]], "relaxed_in": "r²SCAN", "starting_structure": "a measured one from the Crystallography Open Database"}, "ground_state": {"method": "r²SCAN", "program": "dft", "energy_above_hull_meV_per_atom": 73, "magnetic_order": "none"}, "notes_on_the_results": {"notes": ["The remaining notes are on the crystal's structure and ground state.", "Another structure of this formula, one built by analogy with a form of CdTiO₃, in space group R-3, lies 19 meV per atom below the crystal."]}, "run_times": {"this_property": ["r²SCAN relaxation in a fixed cell for the elastic constants, 4 runs (10 atoms, 196 k-points): from 7 s (3 steps) to 10 s (4 steps) on 16 vCPUs (AMD EPYC), summing to 35 s.", "r²SCAN relaxation in a fixed cell for the elastic constants (10 atoms, 196 k-points, 1 step): 8 s on 4 vCPUs (AMD EPYC).", "Together these used 9.9 vCPU-minutes."]}}